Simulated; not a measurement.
{"formula": "Na2Ca3B5O8(SO4)2(OH)2Cl", "space_group": "C2/c", "property": "point defect", "of": {"defect": "Mg on Na's site"}, "method": {"name": "HSE06 supercell at one k-point, with the atoms held where r²SCAN left them after a search in PBEsol, and corrected for its size", "program": "VASP 6.6.1, with our DFT code for the band gap and the permittivities, and pydefect 0.10.1 for the correction"}, "notes": ["Charges from +1 to −1 were calculated, in a supercell of 198 atoms whose images lie 10.1 Å apart. There, at one mean-value k-point, away from Γ, VASP relaxed eleven defect structures with PBEsol, and then, with r²SCAN, the best at each charge that the defect held. A relaxation stops, often at its first step in the second functional, once it is predicted to gain under 4 meV more in the first or 8 meV in the second, and that gain is counted. One that runs out of steps may have up to 50 meV left. The size correction (after Kumagai and Oba) uses a static permittivity of 6.8 to 7.9 by axis.", "Only the nearest neighbours are listed, so longer bonds may be left out.", "The remaining notes are on the crystal's structure and ground state.", "The gap in r²SCAN is typically 20 to 30% too narrow, by our tests."], "caution": "Some of these results are doubtful; see the notes after them.", "structure": {"cell": {"a": 10.088, "b": 7.825, "c": 18.704, "beta": 92.82}, "sites": [["Na", "8f", 0.157, 0.2775, 0.0764], ["Ca", "4e", 0, 0.3928, 0.25], ["Ca", "8f", 0.0879, 0.2595, 0.5975], ["H", "8f", 0.1523, 0.0551, 0.423], ["B", "4e", 0, 0.8067, 0.25], ["B", "8f", 0.1658, 0.0137, 0.8175], ["B", "8f", 0.2397, 0.2694, 0.7496], ["S", "8f", 0.1376, 0.477, 0.4223], ["Cl", "4a", 0, 0, 0], ["O", "8f", 0.0128, 0.4548, 0.3759], ["O", "8f", 0.0397, 0.1017, 0.8151], ["O", "8f", 0.1105, 0.3114, 0.7297], ["O", "8f", 0.1352, 0.345, 0.9499], ["O", "8f", 0.1383, 0.3542, 0.4809], ["O", "8f", 0.154, 0.1425, 0.2725], ["O", "8f", 0.22, 0.0338, 0.3891], ["O", "8f", 0.2291, 0.3709, 0.2096], ["O", "8f", 0.2471, 0.0446, 0.6223]], "relaxed_in": "r²SCAN", "starting_structure": "a calculated one from the Materials Project"}, "values": {"host_band_gap_eV": 7.51, "stable_charges": [1, 0, -1], "transition_levels": [{"charges": "+1/0", "above_valence_band_eV": 6.42, "below_conduction_band_eV": 1.09}, {"charges": "0/-1", "above_valence_band_eV": 6.61, "below_conduction_band_eV": 0.9}]}, "ground_state": {"method": "r²SCAN", "program": "our DFT code", "energy_above_hull_meV_per_atom": 0, "magnetic_order": "none"}, "notes_on_the_results": {"notes": ["VASP then ran HSE06 on three of the defect's structures and on the perfect cell, with the atoms held. Those are the states that were stable in r²SCAN or might become so, and the hybrid hasn't tested any other charge. The valence-band top is the perfect cell's highest level, moved by r²SCAN's step from its k-point to the true top, and the gap of 7.5 eV is HSE06's by our DFT code.", "As the Fermi level rises through the gap, the defect's charge goes from +1 to 0, then −1. (+1/0) lies 6.42 eV above the valence-band top and 1.09 eV below the conduction-band bottom. (0/−1) lies 6.61 eV above the valence-band top and 0.90 eV below the conduction-band bottom.", "Counting from the valence-band top, the study from r²SCAN's energies, in the same gap, has (+1/0) at 6.42 eV; (0/−1) at 6.77 eV.", "At a charge of +1, it has 5 O at 2.07 to 2.35 Å, 1 Cl at 2.61 Å and 1 H at 2.67 Å, where Na had 6 O at 2.38 to 2.80 Å, 1 H at 2.90 Å and 1 Cl at 3.01 Å (of which 1 O is now 3.17 Å away), and lies 0.3 Å off the site. At a charge of 0, with one unpaired electron and 48% of the atoms' spin on one Mg, it has 5 O at 2.09 to 2.60 Å and 1 H at 2.66 Å, where Na had 6 O at 2.38 to 2.80 Å, 1 H at 2.90 Å and 1 Cl at 3.01 Å (of which 1 Cl is now 3.54 Å away and 1 O is now 3.19 Å away). At a charge of −1, it has 5 O at 2.45 to 2.86 Å and 2 H at 2.96 Å, where Na had 6 O at 2.38 to 2.80 Å, 1 H at 2.90 Å and 1 Cl at 3.01 Å (of which 1 Cl is now 3.53 Å away and 1 O is now 3.01 Å away), and lies 0.4 Å off the site.", "The charge 0 is stable by only 0.10 eV, which is within this method's error, so it may not be stable at all. In the study in r²SCAN, the last electron at a charge of −1 is bound hardly more deeply, if at all, than one that traps itself in the perfect crystal, which gains 1.09 eV with its self-interaction avoided. So it may belong or pass to the host, and that charge may not be stable. HSE06 often makes so wide a gap too narrow, by a few tenths of an eV or, in the widest, by over 2 eV, so levels may lie further from one edge or both than is given, and one just inside the true gap may be missed."], "on_the_method": {"known_error": "Twenty donors' levels were 0.13 eV from measured ones on average, but the eight deeper than 0.1 eV were 0.3 off and the worst 1.2."}}, "run_times": {"this_property": ["Our DFT code, r²SCAN single point (66 atoms, 16 k-points): 10 s on 16 vCPUs (AMD EPYC).", "Our DFT code, HSE06 single point with band energies (66 atoms, 9 k-points, bands at 1 k-point): 3.3 min on 16 vCPUs (AMD EPYC).", "Our DFT code, r²SCAN single point with band energies (66 atoms, 30 k-points, bands at 4 k-points): 13 s on 16 vCPUs (AMD EPYC).", "Our DFT code, r²SCAN DFPT Γ-point phonons, permittivity and Born charges with their ground state (66 atoms, 16 k-points, further k-points of its own for the field's response): 4.1 min on 16 vCPUs (AMD EPYC).", "pydefect, finite-size charge corrections, 12 runs: 2 to 5 s each on 4 vCPUs (AMD EPYC), summing to 39 s.", "Its runs, timed or not, include those on the perfect crystal, and the semilocal search for the defect's structures."]}}